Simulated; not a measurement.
{"formula": "Ni2GeSi", "space_group": "P2_1/m", "property": "a calculation that gave no result", "of": {"calculation": "a search for hops in a learned potential", "settings": {"ion": "Ni", "by": "vacancy"}}, "method": {"name": "a search for hops in a learned potential, for the crystal as relaxed in r²SCAN", "program": "UPET 0.3.1, and the DFT code"}, "structure": {"cell": {"a": 5.214, "b": 3.381, "c": 5.72, "beta": 90.08}, "sites": [["Ni", "2e", 0.001, 0.25, 0.2977], ["Ni", "2e", 0.5109, 0.25, 0.1806], ["Ge", "2e", 0.6874, 0.25, 0.588], ["Si", "2e", 0.1834, 0.25, 0.9211]], "relaxed_in": "r²SCAN", "starting_structure": "an ordered model of a disordered alloy, made by putting other elements into a structure from the Materials Project or the Crystallography Open Database and relaxing it with the learned potential PET-OMat"}, "ground_state": {"method": "r²SCAN", "program": "dft", "energy_above_hull_meV_per_atom": 33, "magnetic_order": "none"}, "notes_on_the_results": {"notes": ["No barrier is given for Ni by vacancies, since the lowest path that was found between Ni's own sites needs a hop of 2.67 Å, while Si's lie 2.26 Å from them, so that a cycle of jumps through those, which isn't tried, may be lower. So DFT had no sound path to calculate. The search ran in the learned potential PET-MAD, in a supercell of 64 atoms that repeats every 10.3 Å, with the crystal's lattice held. The vacancy and its saddles were then relaxed again in a cell of 320 atoms (15.5 Å), whose energies are given. The vacancy is lowest at Ni1. It is 0.11 eV higher at Ni2. Energies are counted from the vacancy's lowest form. The vacancy's lowest hops are one from Ni2 to Ni2, of 2.67 Å, with its saddle at 1.72 eV; one from Ni1 to Ni2, of 2.64 Å in the ac plane, at 2.01 eV; one from Ni1 to Ni1, of 3.38 Å along b, at 2.10 eV; one from Ni1 to Ni1, of 2.87 Å, at 2.23 eV; one from Ni1 to Ni2, of 4.10 Å along ⟨1 1 −1⟩, at 2.24 eV. Of 9 candidate hops, all were followed to a saddle. As the potential relaxes them, without DFT, the hops that it followed to a saddle cross the crystal along b at 1.72 eV, which fails a check and may be far off. That figure doesn't count as a value. Every barrier, place, length and energy here, but the perfect crystal's, comes from structures that the learned potential relaxed and DFT didn't. Within one search, any second potential only recalculates the energies, with no atom moved, and its figures aren't given here."]}, "run_times": {"this_calculation": ["The learned potential PET-MAD, relaxations and nudged elastic bands for a vacancy's hops (63 atoms, at least 9 paths, minima and saddles relaxed again with 319 atoms): 19 min on 16 vCPUs (Intel Xeon)."]}}